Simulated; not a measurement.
{"material": "amorphous Zn₄₆Al₂₇Hf₁₅In₁₂ oxide", "family": "amorphous oxide semiconductors", "design": {"base": "Zn", "second": "In", "second_percent": 12, "third": "Al", "third_percent": 27, "fourth": "Hf", "fourth_percent": 15}, "nominal_atomic_percent": {"Al": 11.51, "Hf": 6.4, "In": 5.12, "O": 57.36, "Zn": 19.62}, "method": "One cell of this glass, which learned potentials quenched from the melt and DFT then relaxed. One cell's values scatter about the glass's. Springs kept the hot anions from pairing. So fast a quench leaves more disorder than a real glass has, and the composition may really crystallise or unmix. VASP then calculated the cells in r²SCAN+rVV10 at one k-point, without spin. A cell counts as relaxed if no force is over 0.15 eV/Å. A learned potential proposes how the ions follow a strain or a field, and directions in which it slides are pinned. That can leave one cell's modulus a fifth too high. The moduli are Voigt's averages, an upper bound. Neighbours are counted within 1.32 times the cation's usual distance to its three nearest anions, and their means are over the cations. The mean bond length averages each kind of bond's median. The formation energy is from the elements' crystals and molecules, whose runs had their own cutoff and k-meshes, with no correction. The electrons' responses are plain r²SCAN's. The spectrum is of independent electrons on a finer mesh, with the empty bands raised by HSE06's shift. Tauc's line is fitted where α is 30,000 to 200,000 per cm, and no gap is given where it ends well below the cells' lowest transitions. The index is at 633 nm, from ε∞ in a finite field, with that spectrum's dispersion.", "check_against_measurements": {"summary": "Against measurements on dense films and bulk glasses of oxides and oxynitrides, this method's mean error, and its root-mean-square error in a change, were: density 1% low and 5% (45 cases); Young's modulus 18% low and 21% (29 cases); index 1% high and 3% (34 cases); dielectric constant κ 3% low and 37% (76 cases); Tauc gap 13% low and 23% (31 cases, and 1 with no value). Over amorphous materials of all sorts, they were 1% high and 2% for 50 bond lengths, and 1% high and 13% for 53 coordination numbers. No formation energy or thermal conductivity was compared.", "properties": {"density": {"bar": "met", "least_change_taken_as_resolved": "12%"}, "Young's modulus": {"bar": "missed, with an error in a change of 21% (23% among films), against a bar of 11% and 64% for predicting no change", "least_change_taken_as_resolved": "26%"}, "refractive index": {"bar": "missed, with an error in a change of 4.1% among films, against a bar of 3.5% and 19% for predicting no change", "least_change_taken_as_resolved": "7%"}, "dielectric constant κ": {"bar": "missed, with an error in a change of 37% (45% among films), against a bar of 15% and 90% for predicting no change", "least_change_taken_as_resolved": "57%"}, "mean bond length": {"bar": "missed, with an error in a change of 2.7% among films, against a bar of 2% and 22% for predicting no change", "least_change_taken_as_resolved": "4%"}, "mean coordination number": {"bar": "missed, with an error in a change of 13% (15% among films), against a bar of 10% and 69% for predicting no change", "least_change_taken_as_resolved": "17%"}}}, "atoms_in_the_cell": {"Al": 11, "Hf": 6, "In": 5, "O": 55, "Zn": 19}, "density_g_per_cm3": 5.94, "youngs_modulus_gpa": 122.305, "mean_coordination": 4.805, "mean_bond_length_angstrom": 1.982, "formation_energy_ev_per_atom": -2.458, "bulk_modulus_gpa": 107.286, "shear_modulus_gpa": 46.681, "failures": [], "structure_from_the_learned_potential": {"cubic_cell_side_angstrom": 10.461, "positions_angstrom": {"Al": [[0.286, 4.496, 5.636], [0.827, 4.295, 2.662], [5.691, 3.769, 9.812], [0.399, 0.844, 8.478], [6.907, 1.959, 5.383], [8.593, 7.092, 6.451], [8.177, 6.008, 9.29], [9.925, 6.86, 1.392], [4.429, 3.667, 5.755], [1.826, 3.425, 7.746], [6.268, 10.44, 3.831]], "Hf": [[3.624, 0.88, 8.99], [0.736, 5.976, 8.951], [5.944, 7.282, 3.704], [5.573, 9.331, 6.61], [5.698, 6.104, 7.429], [1.359, 0.72, 2.584]], "In": [[0.687, 8.789, 6.86], [2.935, 3.432, 0.411], [5.678, 6.703, 0.162], [8.297, 8.866, 9.176], [6.348, 1.307, 0.793]], "O": [[9.35, 8.577, 5.895], [7.356, 9.076, 3.705], [1.77, 1.892, 8.843], [4.17, 3.372, 4.056], [0.945, 7.068, 0.378], [0.917, 0.414, 6.789], [5.259, 0.357, 2.434], [5.861, 0.574, 5.482], [6.931, 5.501, 3.389], [4.287, 5.419, 6.095], [6.198, 7.794, 1.814], [8.673, 7.246, 0.2], [3.194, 2.84, 6.713], [1.329, 5.215, 7.009], [6.9, 2.525, 9.394], [6.816, 7.315, 6.013], [7.047, 5.012, 0.072], [2.297, 4.869, 1.78], [9.916, 5.296, 2.196], [9.592, 4.9, 9.541], [2.485, 9.848, 9.654], [1.761, 7.521, 8.148], [7.513, 5.179, 7.725], [2.843, 1.639, 1.468], [4.943, 5.259, 9.102], [9.32, 7.067, 8.111], [4.079, 6.678, 3.19], [3.885, 7.67, 0.256], [8.181, 2.5, 1.352], [4.559, 7.807, 7.516], [7.303, 1.518, 3.737], [7.808, 10.138, 0.416], [4.24, 2.76, 9.379], [2.024, 8.073, 5.424], [9.345, 3.545, 4.599], [10.28, 9.618, 8.831], [2.727, 0.625, 4.184], [0.271, 10.4, 1.139], [6.802, 7.281, 8.95], [9.374, 5.742, 5.648], [3.993, 0.016, 7.237], [2.495, 9.147, 2.256], [5.004, 0.102, 10.195], [0.389, 3.037, 6.7], [9.452, 1.659, 9.169], [1.396, 4.739, 4.279], [10.199, 0.543, 3.976], [0.504, 2.597, 2.402], [7.09, 9.927, 7.803], [1.938, 4.433, 9.298], [6.148, 3.402, 5.995], [8.292, 1.917, 6.465], [9.608, 8.05, 2.596], [4.967, 8.875, 4.644], [5.328, 3.311, 1.136]], "Zn": [[8.182, 3.953, 6.428], [2.672, 6.539, 6.32], [4.055, 1.803, 3.035], [9.073, 2.181, 3.158], [7.938, 8.718, 1.756], [8.779, 5.308, 3.802], [4.049, 9.609, 1.143], [10.09, 1.548, 5.668], [7.706, 1.265, 8.186], [2.704, 1.04, 6.033], [8.679, 3.331, 10.048], [6.834, 4.208, 1.97], [9.294, 0.95, 0.556], [3.295, 4.99, 3.584], [3.042, 9.009, 4.134], [0.943, 9.028, 10.456], [2.69, 7.096, 1.689], [9.362, 9.223, 4.096], [3.353, 8.237, 8.955]]}}, "structure_relaxed_by_dft": {"cubic_cell_side_angstrom": 10.434, "positions_angstrom": {"Al": [[0.233, 4.544, 5.539], [0.775, 4.242, 2.595], [5.707, 3.738, 9.914], [0.641, 0.683, 8.679], [6.943, 1.913, 5.378], [8.538, 7.162, 6.427], [8.09, 5.953, 9.265], [9.855, 6.73, 1.342], [4.431, 3.661, 5.677], [1.81, 3.49, 7.634], [6.238, 10.384, 3.841]], "Hf": [[3.663, 0.939, 9.049], [0.659, 6.033, 8.827], [5.87, 7.252, 3.691], [5.577, 9.302, 6.636], [5.647, 6.065, 7.435], [1.469, 0.66, 2.628]], "In": [[0.662, 8.819, 6.808], [2.565, 3.342, 0.246], [5.564, 6.673, 0.166], [8.233, 8.837, 9.176], [6.424, 1.221, 0.767]], "O": [[9.274, 8.658, 5.892], [7.316, 8.995, 3.677], [1.798, 2.06, 8.878], [4.051, 3.364, 4.011], [0.895, 7.021, 0.37], [1.0, 0.436, 6.903], [5.277, 0.371, 2.429], [5.886, 0.541, 5.504], [6.953, 5.579, 3.315], [4.291, 5.416, 6.029], [5.986, 7.901, 1.778], [8.585, 7.226, 0.228], [3.247, 2.868, 6.723], [1.273, 5.279, 6.908], [6.929, 2.491, 9.411], [6.765, 7.328, 6.04], [6.993, 5.013, 0.12], [2.239, 4.817, 1.699], [9.803, 5.124, 2.03], [9.544, 4.896, 9.514], [2.171, 10.06, 9.443], [1.726, 7.575, 8.111], [7.435, 5.114, 7.713], [2.835, 1.592, 1.362], [4.923, 5.2, 9.112], [9.229, 7.03, 8.088], [4.02, 6.656, 3.128], [3.779, 7.692, 0.172], [8.267, 2.454, 1.37], [4.481, 7.775, 7.483], [7.341, 1.44, 3.741], [7.816, 10.054, 0.482], [4.254, 2.77, 9.536], [1.958, 8.04, 5.377], [9.244, 3.684, 4.521], [10.19, 9.507, 8.848], [2.704, 0.575, 4.228], [0.213, 10.164, 1.355], [6.729, 7.252, 8.94], [9.333, 5.834, 5.624], [4.031, 0.044, 7.305], [2.541, 9.109, 2.232], [4.957, 10.432, 10.187], [0.446, 3.069, 6.544], [9.588, 1.572, 9.256], [1.313, 4.813, 4.171], [10.22, 0.516, 4.016], [0.565, 2.527, 2.375], [7.071, 9.94, 7.83], [1.933, 4.554, 9.142], [6.148, 3.382, 5.871], [8.322, 1.941, 6.455], [9.457, 7.67, 2.769], [4.953, 8.862, 4.648], [5.512, 3.17, 1.295]], "Zn": [[8.114, 4.031, 6.264], [2.693, 6.571, 6.314], [4.274, 2.091, 2.646], [9.109, 2.177, 3.224], [7.876, 8.577, 1.77], [8.855, 5.662, 3.724], [4.281, 9.405, 1.31], [10.13, 1.471, 5.746], [7.853, 1.277, 8.19], [2.755, 1.063, 6.039], [8.776, 3.261, 10.033], [7.072, 4.145, 2.003], [9.351, 0.878, 0.671], [3.207, 4.992, 3.535], [3.032, 8.993, 4.152], [0.915, 8.961, 0.051], [2.627, 7.063, 1.635], [9.344, 9.189, 4.029], [3.278, 8.386, 8.892]]}}, "run_times": ["melt and quench on the learned potential PET-MAD-S 1.6 (with VASP's single points, to correct its pressure), 6 runs (96 to 99 atoms): 1,703 to 3,524 s each on 16 vCPUs (AMD EPYC, Intel Xeon).", "r²SCAN+rVV10 relaxation in VASP, 6 runs (96 to 99 atoms): 576 to 3,754 s each on 16 vCPUs (AMD EPYC, Intel Xeon).", "r²SCAN response to a field in VASP, 4 runs (96 to 99 atoms): 1,487 to 3,943 s each on 16 vCPUs (AMD EPYC).", "r²SCAN+rVV10 force constants in VASP, 4 runs (96 to 99 atoms): 1,239 to 6,516 s each on 16 vCPUs (AMD EPYC, Intel Xeon).", "r²SCAN+rVV10 elastic constants in VASP, 6 runs (96 to 99 atoms): 1,910 to 4,744 s each on 16 vCPUs (AMD EPYC, Intel Xeon).", "HSE06 levels in VASP, 4 runs (96 to 99 atoms): 142 to 299 s each on 16 vCPUs (AMD EPYC, Intel Xeon).", "r²SCAN optical spectrum in VASP, 4 runs (96 to 99 atoms): 1,187 to 1,824 s each on 16 vCPUs (AMD EPYC, Intel Xeon)."]}